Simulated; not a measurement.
{"formula": "SrFeNiAs2", "space_group": "I-4m2", "property": "orbital make-up of the electronic states", "method": {"name": "r²SCAN, with Löwdin's projections of the states", "program": "our DFT code", "known_error": "In our tests on 61 crystals, our DFT code and VASP agreed within 0.05 eV on a centre and 1 point on a share nine times in ten, but another choice of orbitals often changes a share by 10 to 60% of itself, and typically moves a centre by 0.1 eV, or by 0.3 for an early metal's d and 0.7 for a metal's p."}, "notes": ["Our DFT code projects the states on free atoms' orbitals, made orthogonal by Löwdin's method, and our own script averages over energy, so counts and shares are approximate.", "A shell's centre is the mean energy of the middle 80% of its filled states, over all its element's atoms, and its marks are the means around their 10% and 90% points. Its count includes its share of the bonds, so a formally empty shell has one too.", "Energies are from the Fermi level, and states are counted down to −12 eV, or −17 for As 4s and As 4p. A shell may have gaps between its marks, so its centre is a mean and needn't be a level. Weight in a distant band can pull a mark far out, and the centre too.", "Densities of states are of both spins, and are converged to about 5%, except beside narrow peaks and in dips. Those at the Fermi level are averaged over about 0.1 eV, so beside a steep edge they take in its tail.", "The rest of the states lies in shells that aren't named, such as most elements' outer s, or in no orbital, as between the atoms. Most metals' empty p shells aren't projected on, so their neighbours' counts and shares take in part of that weight.", "The empty d shell of Sr is projected on for the shares, and not for the counts.", "The d shell of Sr is wide enough to take in part of the neighbours' states, so its weight at the Fermi level can be too high.", "The remaining notes are on the crystal's structure and ground state.", "r²SCAN can give a metal moments that are too large, or that the real one lacks, and can choose the wrong order."], "values": {"filled_shells": {"Fe 3d": {"electrons_per_atom": 6.8, "centre_eV": -2.84, "lower_mark_eV": -4.7, "upper_mark_eV": -0.7}, "Ni 3d": {"electrons_per_atom": 8.9, "centre_eV": -1.91, "lower_mark_eV": -3.7, "upper_mark_eV": -0.7}, "As 4s": {"electrons_per_atom": 1.7, "centre_eV": -11.63, "lower_mark_eV": -12.4, "upper_mark_eV": -7.8}, "As 4p": {"electrons_per_atom": 4.2, "centre_eV": -3.71, "lower_mark_eV": -5.5, "upper_mark_eV": -1.0}}, "states_at_the_fermi_level_per_eV_per_atom": 0.47, "mean_states_per_eV_per_atom_in_ranges_from_the_fermi_level": {"−1.5 to 0 eV": 0.9, "−0.3 to 0 eV": 0.7, "0 to 0.3 eV": 0.42, "0 to 1.5 eV": 0.57}, "shares_at_the_fermi_level_percent": {"Ni 3d": 28, "As 4p": 28, "Fe 3d": 27, "Sr 4d": 9, "As 4s": 1, "the rest": 6}, "states_at_the_fermi_level_per_eV_per_atom_of_its_element": {"Sr 4d": 0.21, "Fe 3d": 0.65, "Ni 3d": 0.66, "As 4s": 0.016, "As 4p": 0.33}}, "structure": {"cell": {"a": 4.017, "c": 11.758}, "sites": [["Sr", "2a", 0, 0, 0], ["Fe", "2c", 0, 0.5, 0.25], ["Ni", "2d", 0, 0.5, 0.75], ["As", "4e", 0, 0, 0.3563]], "relaxed_in": "r²SCAN", "starting_structure": "a calculated one from the Open Quantum Materials Database"}, "ground_state": {"method": "r²SCAN", "program": "our DFT code", "energy_above_hull_meV_per_atom": 0, "magnetic_order": "antiferromagnetic"}, "notes_on_the_results": {"notes": ["Within 1.5 eV of the Fermi level the density of states, per eV and atom and averaged over about 0.1 eV, is highest (1.54) at −1.05 eV. It stays above half of that from −2.23 to −0.78 eV, which reaches beyond those 1.5 eV. Within 1.5 eV of the Fermi level it is lowest (0.31) at +0.50 eV."]}, "run_times": {"this_property": ["Our DFT code, r²SCAN single point with density of states, 2 runs (10 atoms, 294 k-points, 2,028-point k-mesh for the density of states, spin-polarised): 2.4 to 2.5 min each on 16 vCPUs (AMD EPYC).", "Of these, the runs added for the analysis of the shells (methods run: r²SCAN) used 39 vCPU-minutes.", "Of these, the runs added for the analysis of the Fermi level (methods run: r²SCAN) used 41 vCPU-minutes.", "A calculation may also rest on runs that weren't added for it."]}}